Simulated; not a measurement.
{"formula": "Ga7AlO12", "space_group": "P-1", "property": "a calculation that gave no result", "of": {"calculation": "a search for hops in a learned potential", "settings": {"ion": "Al", "by": "interstitial"}}, "method": {"name": "a search for hops in a learned potential, for the crystal as relaxed in r²SCAN", "program": "UPET 0.3.1, and the DFT code"}, "notes": ["The remaining notes are on the crystal's structure and ground state.", "The gap in r²SCAN is typically 20 to 30% too narrow, by our tests."], "structure": {"cell": {"a": 7.48, "b": 7.593, "c": 8.363, "alpha": 72.73, "beta": 75.3, "gamma": 67.4}, "sites": [["Ga", "2i", 0.0273, 0.291, 0.2881], ["Ga", "2i", 0.0935, 0.0899, 0.7048], ["Ga", "2i", 0.1635, 0.6586, 0.0444], ["Ga", "2i", 0.2259, 0.4576, 0.4614], ["Ga", "2i", 0.2768, 0.0415, 0.0368], ["Ga", "2i", 0.3427, 0.8434, 0.4545], ["Ga", "2i", 0.4102, 0.4113, 0.7969], ["Al", "2i", 0.4709, 0.21, 0.2102], ["O", "2i", 0.0376, 0.3103, 0.5267], ["O", "2i", 0.0516, 0.276, 0.0557], ["O", "2i", 0.1235, 0.8831, 0.618], ["O", "2i", 0.1249, 0.8677, 0.1315], ["O", "2i", 0.197, 0.4721, 0.6954], ["O", "2i", 0.2207, 0.4358, 0.2195], ["O", "2i", 0.2924, 0.0622, 0.2753], ["O", "2i", 0.3099, 0.0189, 0.8047], ["O", "2i", 0.3752, 0.6338, 0.3697], ["O", "2i", 0.3802, 0.6229, 0.878], ["O", "2i", 0.4496, 0.2231, 0.4359], ["O", "2i", 0.4619, 0.1936, 0.9779]], "relaxed_in": "r²SCAN", "starting_structure": "an ordered model of a disordered alloy, made by putting other elements into a structure from the Materials Project or the Crystallography Open Database and relaxing it with the learned potential PET-OMat"}, "ground_state": {"method": "r²SCAN", "program": "dft", "energy_above_hull_meV_per_atom": 2, "magnetic_order": "none"}, "notes_on_the_results": {"notes": ["No barrier is given for interstitial Al, since the search in the learned potential failed to reach the saddle of a hop that may decide the barrier, and a second search, in PET-OMat, gave no sound path either. So DFT had no sound path to calculate. The search ran in the learned potential PET-MAD, in a supercell of 80 atoms that repeats every 8.4 Å, with the crystal's lattice held. The interstitial's forms were then relaxed again in a cell of 320 atoms (15.2 Å), whose energies are given. The potential has no notion of charge. The interstitial can rest in several forms. Form A is at (0.10, 0.90, 0.35), with 5 O at 1.80 to 2.06 Å, 1 more O at 2.10 Å and 4 Ga at 2.49 to 2.88 Å (1 atom of Ga has moved 1.5 Å). Form B, which is 0.09 eV higher, is at (0.34, 0.65, 0.09), with 4 O at 1.79 to 1.94 Å, 2 more O at 2.12 to 2.20 Å and 3 Ga at 2.49 to 2.86 Å (1 atom of Ga has moved 1.6 Å). Form C, which is 0.16 eV higher, is at (0.41, 0.60, 0.16), with 4 O at 1.79 to 1.94 Å, 2 more O at 2.12 to 2.18 Å and 3 Ga at 2.49 to 2.86 Å (1 atom of Ga has moved 1.6 Å). Form D, which is 0.32 eV higher, is at (0.51, 0.04, 0.60), with 4 O at 1.68 to 1.81 Å and 1 Al at 2.49 Å (1 atom of Ga has moved 1.4 Å). Form E is 0.13 eV higher, F is 0.16 eV higher, G is 0.18 eV higher and H is 0.20 eV higher. Halfway along, and roughly relaxed by the potential in the smaller cell, 7 hops whose saddles weren't reached lie at 0.64 eV, 0.67 eV, 0.69 eV, 0.73 eV, 0.74 eV, 0.78 eV and 1.76 eV. The search broke down there, so that is no result. Their bands had their highest images at 12.84 eV, 53.56 eV, 33.46 eV, 31.31 eV, 26.83 eV, 72.75 eV and 3.17 eV when given up, which is no result either. The search was then repeated with PET-OMat as the potential. As the potential relaxes them, without DFT, the hops that it followed to a saddle cross the crystal along [−1 1 1] at 2.80 eV, which is at best an upper limit. That figure doesn't count as a value. Halfway along, and roughly relaxed by the potential in the smaller cell, 2 hops whose saddles weren't reached lie at 0.75 eV and 0.97 eV. The search broke down there, so that is no result. Their bands had their highest images at 7.55 eV and 6.15 eV when given up, which is no result either. Every barrier, place, length and energy here, but the perfect crystal's, comes from structures that the learned potential relaxed and DFT didn't. Fixed settings of the search for hops, unless a run says otherwise: BFGS relaxes the defect's forms to 0.015 eV/Å or for 150 steps, whichever comes first. Each hop is first relaxed halfway along, in up to 5 of the roomiest ways past the atoms in between. Only hops that may bear on a barrier, and a few more, get a band, by one of those ways. Another way gets one only if its middle lies below that band's top, so a lower way can be missed. A band starts with 5 to 9 images between its ends, and has springs of 1 eV/Å² and the improved tangent. FIRE moves it to 0.3 eV/Å or for 25 steps, and then, with its top image climbing and looser limits for the others, to 0.04 eV/Å or for 80 steps. A band that passes a resting place is split there. A top image that hasn't settled is then moved on its own, by BFGS. A hop is given up if its ends relax to other places, if over 0.12 eV/Å is left on its top image, or if an atom jumps over 2.2 Å between images. In a larger cell BFGS relaxes each form and saddle to 0.01 eV/Å or for 110 steps, with a saddle kept from moving along its band. Any band still running 120 minutes into the search is stopped, and so is any relaxation at 180 minutes. Within one search, any second potential only recalculates the energies, with no atom moved, and its figures aren't given here."]}, "run_times": {"this_calculation": ["The learned potential PET-MAD, relaxations and nudged elastic bands for an interstitial's hops, then single points of the smaller cell in PET-OMat (81 atoms, at least 1 path, minima and saddles relaxed again with 321 atoms): 2.0 h on 16 vCPUs (Intel Xeon).", "The learned potential PET-OMat, relaxations and nudged elastic bands for an interstitial's hops, then single points of the smaller cell in PET-MAD (81 atoms, at least 9 paths, minima and saddles relaxed again with 321 atoms): 2.1 h on 16 vCPUs (Intel Xeon).", "Together these used 66 vCPU-hours."]}}